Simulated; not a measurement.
{"formula": "HfCoSn", "space_group": "P-62m", "property": "orbital make-up of the electronic states", "method": {"name": "r²SCAN, with Löwdin's projections of the states", "program": "our DFT code", "known_error": "In our tests on 61 crystals, our DFT code and VASP agreed within 0.05 eV on a centre and 1 point on a share nine times in ten, but another choice of orbitals often changes a share by 10 to 60% of itself, and typically moves a centre by 0.1 eV, or by 0.3 for an early metal's d and 0.7 for a metal's p."}, "notes": ["Our DFT code projects the states on free atoms' orbitals, made orthogonal by Löwdin's method, and our own script averages over energy, so counts and shares are approximate.", "A shell's centre is the mean energy of the middle 80% of its filled states, over all its element's atoms, and its marks are the means around their 10% and 90% points. Its count includes its share of the bonds, so a formally empty shell has one too.", "Energies are from the Fermi level, and states are counted down to −12 eV, or −17 for Hf 5d, Sn 5s and Sn 5p. A shell may have gaps between its marks, so its centre is a mean and needn't be a level. Weight in a distant band can pull a mark far out, and the centre too.", "Densities of states are of both spins, and are converged to about 5%, except beside narrow peaks and in dips. Those at the Fermi level are averaged over about 0.1 eV, so beside a steep edge they take in its tail.", "The rest of the states lies in shells that aren't named, such as most elements' outer s, or in no orbital, as between the atoms. Most metals' empty p shells aren't projected on, so their neighbours' counts and shares take in part of that weight.", "These states are calculated without spin–orbit coupling, which would split Hf 5d and Sn 5p.", "The remaining notes are on the crystal's structure and ground state.", "r²SCAN puts the magnetic metals Cr, Fe and Co too low in energy beside many of their compounds, so one that has been made can seem unstable, most of all where that element is among its competing phases.", "r²SCAN can give a metal moments that are too large, or that the real one lacks, and can choose the wrong order."], "structure": {"cell": {"a": 7.109, "c": 3.543}, "sites": [["Hf", "3f", 0.3942, 0, 0], ["Co", "1a", 0, 0, 0], ["Co", "2d", "1/3", "2/3", 0.5], ["Sn", "3g", 0.7349, 0, 0.5]], "relaxed_in": "r²SCAN", "starting_structure": "a calculated one from the Materials Project"}, "values": {"filled_shells": {"Hf 5d": {"electrons_per_atom": 3.2, "centre_eV": -2.66, "lower_mark_eV": -6.4, "upper_mark_eV": -0.8}, "Co 3d": {"electrons_per_atom": 7.9, "centre_eV": -2.11, "lower_mark_eV": -3.5, "upper_mark_eV": -1.0}, "Sn 5s": {"electrons_per_atom": 1.3, "centre_eV": -8.59, "lower_mark_eV": -10.6, "upper_mark_eV": -4.4}, "Sn 5p": {"electrons_per_atom": 3.0, "centre_eV": -3.77, "lower_mark_eV": -6.9, "upper_mark_eV": -1.2}}, "states_at_the_fermi_level_per_eV_per_atom": 0.21, "mean_states_per_eV_per_atom_in_ranges_from_the_fermi_level": {"−1.5 to 0 eV": 0.7, "−0.3 to 0 eV": 0.22, "0 to 0.3 eV": 0.17, "0 to 1.5 eV": 0.68}, "shares_at_the_fermi_level_percent": {"Hf 5d": 43, "Co 3d": 28, "Sn 5p": 21, "Sn 5s": 1, "the rest": 7}, "states_at_the_fermi_level_per_eV_per_atom_of_its_element": {"Hf 5d": 0.27, "Co 3d": 0.17, "Sn 5s": 0.006, "Sn 5p": 0.13}}, "ground_state": {"method": "r²SCAN", "program": "our DFT code", "energy_above_hull_meV_per_atom": 13, "magnetic_order": "antiferromagnetic"}, "notes_on_the_results": {"notes": ["Within 1.5 eV of the Fermi level the density of states, per eV and atom and averaged over about 0.1 eV, is highest (1.55) at the lower end of that range. Within 1.5 eV of the Fermi level it is lowest (0.16) at +0.20 eV.", "The remaining notes are on the crystal's structure and ground state.", "The crystal's relaxation began in space group P-62c with 18 atoms in the primitive cell, and ended within 0.03 Å of the higher symmetry of space group P-62m."]}, "run_times": {"this_property": ["Our DFT code, r²SCAN single point with density of states (18 atoms, 180 k-points, 1,210-point k-mesh for the density of states, spin-polarised): 3.2 min on 16 vCPUs (AMD EPYC)."]}}